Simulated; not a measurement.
{"material": "amorphous SiO₂/largely crystalline HfO₂ with an oxide layer of 75% Ac and 25% Mg", "family": "dipole layers between amorphous silica and largely crystalline hafnia", "design": {"dopant": "Mg", "codopant": "Ac", "share": 75}, "added_cations_1e14_per_cm2": {"Ac": 5.44, "Mg": 1.81}, "method": "Learned potentials made this structure. NEP89 quenched the two films, and PET-MAD relaxed them, and then, with every mass set to 25 u, melted the middle of the stack at 5000 K, held it at 3200 K for 4.5 ps, cooled it to 1400 K in 9 ps and then to 100 K, and relaxed it. r²SCAN at 500 eV (PAW, Γ point, dipole correction) then relaxed it for up to 12 steps, towards 0.12 eV/Å. Atoms tagged 0 stayed where the potentials put them, and those tagged 2 moved as one body. The undoped stacks' and crystalline oxides' values were calculated beforehand in the DFT code, with the same PAW files. A threshold shift is the vacuum step of a blank, which is the same stack with a layer of HfO₂, less this stack's.", "check_against_measurements": "This method missed its check: for six elements, differences between mean shifts were 0.32 V off, where 0.25 was allowed and predicting no change gives 0.44. That supports a large change's direction, and not its size. The other quantities are unchecked. No measured shift was compared for Ac.", "limits": "There is no silicon channel, gate metal or fixed charge, and the layer was put at the interface by hand. The potentials have no explicit long-range electrostatics. PET-MAD's energies favour large dipoles more than r²SCAN's do, so it probably exaggerates differences between layers. The slab's free faces can set its gap. The melt's height is fixed by an assumed volume for each oxide, which the added thickness mostly repeats.", "note": "This is one small glass. Its step scatters from glass to glass by 0.6 to 1.2 V, depending on the layer, so only the mean of many is a prediction. A state's shares are as the DFT code divides it among the atoms, and another division would give other shares.", "zero_of_the_shifts": "The blank only adds HfO₂ to HfO₂, which should shift nothing, yet its vacuum step lies 0.26 ± 0.05 V from that of the stack with no layer, for an unknown cause. So the zero of these shifts is unsure by about that much, and those from the blank were mostly more negative than the measured ones.", "threshold_shift_of_all_cells_V": {"mean": -0.437, "standard_error": 0.076, "cells": 127, "mean_from_the_stack_with_no_layer": -0.168}, "r2SCAN": {"vacuum_step_hafnia_less_silica_eV": -1.983, "slab_gap_eV": 3.353, "highest_filled_state_shares": {"O": 0.95, "Si": 0.0, "Hf": 0.02, "Ac": 0.02, "Mg": 0.0}, "lowest_empty_state_shares": {"O": 0.39, "Si": 0.0, "Hf": 0.61, "Ac": 0.0, "Mg": 0.0}, "threshold_shift_V": 0.522, "largest_force_left_eV_per_angstrom": 0.065, "dopants": {"Ac": {"effective_coordination_number": 5.64, "oxygen_bond_angstrom": 2.504, "share_of_its_oxygens_on_Si": 0.54, "share_of_its_oxygens_on_Hf": 0.58}, "Mg": {"effective_coordination_number": 4.37, "oxygen_bond_angstrom": 2.04, "share_of_its_oxygens_on_Si": 0.45, "share_of_its_oxygens_on_Hf": 0.55}}, "Si_O_Si_bridges": 41, "oxygens_on_one_Si": 14, "O_O_bonds": 0}, "structure_from_the_learned_potentials": {"cell_angstrom": [10.5, 10.5, 30.0], "elements": "O Si O O O O O O O O O O O Si Si Si O O Si Si O O O O Si Si O Si Si O Si O Si O O O O Si O Si Si O O O Si O O O O O Si O O O O O O O Si O Si O Si O O Si Si Si Si O O O Hf O O Hf Hf O O O O O O O O O O O O Hf O O O Hf O Hf O O O O O O Hf O Hf O O Hf Hf Hf O O Hf O O O Hf Hf O O O O Hf O Hf Hf O Hf O Hf O Hf O O Hf Hf O O O Hf O O O Hf O O O Ac Ac O O Ac O Mg Ac Ac O O O Mg O Ac O", "tags": "0110011100010000110011011111000110010011100000101001011000011110001100111112112222211121222111121121222111221121222211221121212211222112221112121111111111111111111", "positions_angstrom": [[9.02, 7.674, 6.319], [9.296, 2.796, 11.448], [6.176, 5.485, 15.207], [6.569, 7.898, 8.929], [5.704, 0.952, 7.971], [8.872, 5.99, 15.376], [9.547, 7.682, 13.08], [3.007, 1.707, 9.894], [7.184, 9.766, 6.381], [5.627, 4.313, 5.753], [6.888, 3.154, 7.638], [3.644, 3.206, 14.436], [9.786, 10.264, 6.279], [10.114, 6.482, 6.657], [3.222, 9.884, 6.599], [6.782, 3.162, 6.01], [0.187, 1.849, 11.076], [8.64, 6.68, 19.707], [4.653, 4.762, 7.019], [9.652, 3.538, 6.294], [5.59, 6.062, 10.605], [1.74, 10.175, 10.569], [3.261, 10.345, 8.151], [5.576, 2.715, 10.005], [9.858, 8.192, 11.594], [1.833, 6.518, 10.111], [1.836, 4.154, 12.779], [0.769, 0.373, 11.708], [9.175, 4.836, 8.916], [6.327, 1.685, 5.519], [5.993, 0.391, 6.447], [7.112, 10.086, 10.399], [4.362, 2.017, 10.81], [0.166, 2.249, 6.152], [3.303, 5.57, 6.594], [3.108, 6.9, 11.043], [5.41, 5.811, 7.985], [2.508, 6.942, 7.011], [5.209, 0.895, 11.596], [7.393, 0.256, 14.65], [7.729, 8.818, 9.611], [2.224, 7.022, 8.604], [3.272, 8.268, 6.519], [9.987, 6.098, 8.249], [8.67, 9.215, 6.81], [1.891, 0.118, 5.978], [8.557, 7.928, 10.665], [4.352, 3.371, 7.855], [7.928, 1.907, 11.246], [10.084, 5.055, 5.847], [0.534, 0.724, 6.681], [9.439, 4.06, 10.387], [1.067, 7.062, 6.3], [3.733, 3.097, 11.781], [9.527, 3.287, 12.951], [8.748, 9.251, 8.431], [8.274, 3.358, 5.438], [9.363, 3.619, 7.877], [5.638, 2.512, 8.444], [4.228, 5.421, 12.898], [6.879, 0.682, 11.544], [0.591, 7.329, 10.922], [4.535, 6.602, 11.737], [4.597, 10.316, 5.879], [0.81, 0.624, 8.311], [6.348, 6.304, 9.185], [3.406, 4.035, 13.115], [7.405, 5.728, 16.129], [2.168, 0.381, 9.201], [7.698, 5.417, 9.18], [7.038, 0.238, 13.072], [1.529, 4.97, 10.069], [10.003, 5.109, 16.947], [9.756, 4.177, 18.745], [5.863, 6.56, 19.581], [2.035, 0.732, 24.13], [2.026, 9.746, 20.405], [3.474, 9.284, 15.419], [3.784, 7.131, 24.561], [3.784, 9.938, 24.502], [7.283, 9.94, 24.51], [7.286, 1.881, 24.56], [3.784, 4.689, 24.507], [7.262, 9.184, 20.748], [7.328, 4.04, 20.749], [1.213, 7.282, 14.976], [9.024, 4.735, 22.554], [5.802, 1.251, 19.388], [9.033, 7.456, 22.746], [9.034, 0.734, 24.132], [5.533, 9.983, 22.548], [3.841, 3.465, 20.908], [2.111, 8.496, 18.8], [5.36, 10.149, 20.399], [0.205, 8.778, 20.898], [2.035, 5.983, 24.134], [0.58, 5.963, 20.36], [3.475, 5.818, 19.944], [9.023, 9.984, 22.548], [8.729, 1.486, 19.696], [7.282, 4.691, 24.515], [5.533, 4.735, 22.553], [5.536, 0.734, 24.133], [6.95, 9.301, 15.202], [5.45, 4.744, 20.337], [0.606, 0.534, 19.845], [3.784, 1.879, 24.56], [0.285, 3.32, 23.034], [0.062, 2.288, 19.034], [1.993, 4.581, 20.46], [2.032, 4.731, 22.551], [0.501, 4.192, 15.593], [3.786, 8.569, 23.031], [2.035, 2.204, 22.742], [5.534, 7.456, 22.748], [2.032, 9.98, 22.547], [3.994, 7.481, 18.974], [9.208, 4.981, 20.503], [0.282, 9.938, 24.499], [0.285, 7.131, 24.56], [5.309, 3.717, 18.646], [5.471, 8.975, 18.749], [0.285, 8.568, 23.03], [1.997, 3.153, 18.943], [7.284, 3.324, 23.037], [9.16, 10.166, 20.357], [7.286, 7.132, 24.562], [3.785, 3.32, 23.034], [0.22, 3.418, 20.948], [3.92, 2.239, 18.9], [0.286, 1.88, 24.559], [9.033, 5.985, 24.137], [5.537, 2.206, 22.748], [8.934, 9.133, 18.664], [7.291, 7.882, 18.883], [5.535, 5.984, 24.138], [9.034, 2.208, 22.746], [0.283, 4.689, 24.505], [3.832, 8.683, 20.871], [2.038, 8.316, 16.406], [0.176, 6.911, 17.408], [2.034, 7.454, 22.744], [0.797, 9.871, 16.196], [7.284, 8.573, 23.034], [7.256, 7.139, 16.997], [9.863, 2.036, 17.227], [6.572, 1.386, 15.48], [5.145, 7.592, 14.908], [4.219, 0.999, 14.93], [3.465, 0.634, 20.126], [1.485, 0.719, 13.085], [0.124, 5.534, 13.508], [8.981, 0.411, 14.81], [1.73, 3.331, 10.93], [9.43, 8.52, 15.493], [0.404, 1.744, 15.077], [7.916, 4.536, 17.089], [3.691, 7.141, 17.084], [10.048, 9.815, 11.739], [0.063, 7.538, 19.264], [3.776, 1.584, 17.099], [7.301, 2.28, 17.761], [5.091, 7.819, 12.584]]}, "structure_after_r2SCAN": {"cell_angstrom": [10.5, 10.5, 30.0], "elements": "O Si O O O O O O O O O O O Si Si Si O O Si Si O O O O Si Si O Si Si O Si O Si O O O O Si O Si Si O O O Si O O O O O Si O O O O O O O Si O Si O Si O O Si Si Si Si O O O Hf O O Hf Hf O O O O O O O O O O O O Hf O O O Hf O Hf O O O O O O Hf O Hf O O Hf Hf Hf O O Hf O O O Hf Hf O O O O Hf O Hf Hf O Hf O Hf O Hf O O Hf Hf O O O Hf O O O Hf O O O Ac Ac O O Ac O Mg Ac Ac O O O Mg O Ac O", "tags": "0110011100010000110011011111000110010011100000101001011000011110001100111112112222211121222111121121222111221121222211221121212211222112221112121111111111111111111", "positions_angstrom": [[9.02, 7.674, 6.319], [9.329, 2.739, 11.403], [6.336, 5.259, 15.118], [6.569, 7.898, 8.929], [5.704, 0.952, 7.971], [8.994, 5.791, 15.421], [9.57, 7.62, 13.093], [3.023, 1.68, 9.909], [7.184, 9.766, 6.381], [5.627, 4.313, 5.753], [6.888, 3.154, 7.638], [3.844, 3.072, 14.362], [9.786, 10.264, 6.279], [10.114, 6.482, 6.657], [3.222, 9.884, 6.599], [6.782, 3.162, 6.01], [0.216, 1.793, 11.018], [8.729, 6.344, 19.721], [4.653, 4.762, 7.019], [9.652, 3.538, 6.294], [5.59, 6.02, 10.588], [1.755, 10.108, 10.523], [3.261, 10.345, 8.151], [5.609, 2.698, 9.999], [9.871, 8.149, 11.617], [1.837, 6.497, 10.112], [1.925, 4.1, 12.838], [0.802, 0.323, 11.665], [9.175, 4.836, 8.916], [6.327, 1.685, 5.519], [5.993, 0.391, 6.447], [7.108, 10.061, 10.396], [4.389, 2.009, 10.805], [0.166, 2.249, 6.152], [3.303, 5.57, 6.594], [3.116, 6.866, 11.035], [5.41, 5.811, 7.985], [2.508, 6.942, 7.011], [5.228, 0.892, 11.605], [7.571, 0.091, 14.609], [7.74, 8.799, 9.62], [2.224, 7.022, 8.604], [3.272, 8.268, 6.519], [9.987, 6.098, 8.249], [8.67, 9.215, 6.81], [1.891, 0.118, 5.978], [8.568, 7.911, 10.67], [4.352, 3.371, 7.855], [7.951, 1.871, 11.195], [10.084, 5.055, 5.847], [0.534, 0.724, 6.681], [9.446, 4.03, 10.368], [1.067, 7.062, 6.3], [3.794, 3.155, 11.709], [9.578, 3.186, 12.908], [8.748, 9.251, 8.431], [8.274, 3.358, 5.438], [9.363, 3.619, 7.877], [5.638, 2.512, 8.444], [4.284, 5.415, 12.913], [6.902, 0.663, 11.536], [0.595, 7.304, 10.905], [4.548, 6.583, 11.717], [4.597, 10.316, 5.879], [0.81, 0.624, 8.311], [6.348, 6.304, 9.185], [3.504, 3.989, 13.121], [7.507, 5.508, 16.11], [2.168, 0.381, 9.201], [7.698, 5.417, 9.18], [7.066, 0.245, 13.069], [1.533, 4.944, 10.07], [10.086, 4.836, 16.959], [9.822, 3.819, 18.74], [5.961, 6.231, 19.568], [2.151, 0.404, 24.115], [2.144, 9.403, 20.376], [3.606, 9.117, 15.339], [3.9, 6.803, 24.546], [3.9, 9.61, 24.487], [7.399, 9.612, 24.495], [7.402, 1.553, 24.545], [3.9, 4.361, 24.492], [7.376, 8.845, 20.752], [7.418, 3.706, 20.754], [1.261, 7.174, 14.997], [9.14, 4.407, 22.539], [5.909, 0.94, 19.404], [9.149, 7.128, 22.731], [9.149, 0.406, 24.117], [5.649, 9.655, 22.533], [3.942, 3.147, 20.919], [2.245, 8.182, 18.784], [5.465, 9.829, 20.372], [0.326, 8.428, 20.898], [2.15, 5.655, 24.119], [0.677, 5.605, 20.376], [3.561, 5.475, 19.867], [9.139, 9.656, 22.533], [8.858, 1.149, 19.725], [7.398, 4.363, 24.5], [5.649, 4.407, 22.538], [5.651, 0.406, 24.118], [7.079, 9.13, 15.101], [5.54, 4.42, 20.306], [0.716, 0.176, 19.824], [3.9, 1.551, 24.545], [0.401, 2.992, 23.019], [0.172, 1.935, 19.019], [2.107, 4.234, 20.432], [2.148, 4.403, 22.536], [0.595, 3.977, 15.595], [3.902, 8.241, 23.016], [2.151, 1.876, 22.727], [5.65, 7.128, 22.733], [2.148, 9.652, 22.532], [4.099, 7.155, 18.914], [9.301, 4.634, 20.475], [0.398, 9.61, 24.484], [0.401, 6.803, 24.545], [5.39, 3.407, 18.64], [5.579, 8.659, 18.747], [0.401, 8.24, 23.015], [2.106, 2.802, 18.934], [7.4, 2.996, 23.022], [9.282, 9.83, 20.329], [7.402, 6.804, 24.547], [3.901, 2.992, 23.019], [0.338, 3.071, 20.942], [4.033, 1.894, 18.846], [0.402, 1.552, 24.544], [9.149, 5.657, 24.122], [5.653, 1.878, 22.733], [9.032, 8.806, 18.645], [7.387, 7.557, 18.889], [5.651, 5.656, 24.123], [9.15, 1.88, 22.731], [0.399, 4.361, 24.49], [3.945, 8.345, 20.876], [2.203, 8.176, 16.358], [0.282, 6.584, 17.46], [2.15, 7.126, 22.729], [0.936, 9.692, 16.317], [7.4, 8.245, 23.019], [7.322, 6.923, 16.979], [9.954, 1.739, 17.233], [6.793, 1.204, 15.505], [5.28, 7.384, 14.826], [4.441, 0.817, 14.775], [3.57, 0.285, 20.076], [1.609, 0.683, 12.983], [0.113, 5.424, 13.498], [9.164, 0.18, 14.716], [1.768, 3.321, 10.979], [9.521, 8.337, 15.643], [0.584, 1.548, 15.076], [7.981, 4.336, 17.113], [3.838, 6.915, 17.027], [10.077, 9.775, 11.728], [0.168, 7.183, 19.287], [3.968, 1.283, 17.056], [7.426, 2.048, 17.765], [5.124, 7.82, 12.513]]}, "run_times": ["melt and quench of 2 cells with the learned potential PET-MAD, 64 runs (163 atoms): 2,132 to 4,833 s each on 4 vCPUs (AMD EPYC, Intel Xeon).", "r²SCAN relaxation, 127 runs (163 atoms): 269 to 2,180 s each on 16 vCPUs (AMD EPYC, Intel Xeon).", "HSE06 single point, 4 runs (163 atoms): 701 to 1,604 s each on 16 vCPUs (AMD EPYC, Intel Xeon)."]}